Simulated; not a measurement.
{"formula": "LuSe2Br2", "space_group": "P-1", "property": "band gap", "method": {"name": "HSE06, without phonons or spin–orbit coupling, but for the values that name the coupling", "program": "dft", "known_error": "In our tests on 150 semiconductors to which it gave 1 to 4 eV, HSE06 missed the measured gap by 0.3 eV on average, and was up to about 1 eV too narrow in ionic ones."}, "notes": ["HSE06's band edges were sought on its k-mesh, at points where the ground state's bands lie at or near their edges, and where its own levels pointed to a narrower gap. So a place that symmetry doesn't fix is usually taken from those bands, and is only rough.", "Coordinates of k are in the reciprocal axes of the conventional cell."], "structure": {"cell": {"a": 7.06, "b": 7.626, "c": 7.86, "alpha": 121.56, "beta": 87.1, "gamma": 117.17}, "sites": [["Lu", "2i", 0.1626, 0.3261, 0.4969], ["Se", "2i", 0.069, 0.1919, 0.794], ["Se", "2i", 0.2382, 0.9511, 0.4269], ["Br", "2i", 0.1519, 0.7315, 0.7649], ["Br", "2i", 0.4105, 0.3871, 0.2347]], "relaxed_in": "r²SCAN+rVV10", "starting_structure": "a calculated one from the Alexandria database"}, "values": {"band_gap_eV": 1.95, "gap_type": "indirect", "valence_top_at": "zone-boundary point k = (0.5, 0, −0.5)", "conduction_bottom_at": "near k = (−0.17, 0.44, 0.03)", "least_direct_gap_eV": 2.11, "least_direct_gap_at": "zone-boundary point k = (0, 0, 0.5)", "band_gap_with_spin_orbit_eV": 1.94}, "ground_state": {"method": "r²SCAN+rVV10", "program": "dft", "energy_above_hull_meV_per_atom": 75, "band_gap_eV": 1.36, "magnetic_order": "none"}, "notes_on_the_results": {"notes": ["The gap with spin–orbit coupling is HSE06's, less the 0.01 eV that the coupling takes from the gap in r²SCAN on this structure."]}, "run_times": {"this_property": ["HSE06 single point with band energies (10 atoms, 60 k-points, bands at 11 k-points): 46 s on 32 vCPUs (Intel Xeon).", "r²SCAN single point (10 atoms, 36 k-points): 23 s on 4 vCPUs (Intel Xeon).", "r²SCAN single point (10 atoms, 150 k-points): 16 s on 16 vCPUs (Intel Xeon).", "r²SCAN single point with band energies, 3 runs (10 atoms, 36 k-points): from 12 s (bands at 60 k-points) to 21 s (bands at 156 k-points) on 16 vCPUs (Intel Xeon), summing to 48 s.", "r²SCAN+SOC single point with band energies (10 atoms, 36 k-points, with a search for the band edges over many further k-points): 33 s on 16 vCPUs (Intel Xeon).", "Together these used 52 vCPU-minutes.", "Of these, the runs added for a study of the band edges with spin–orbit coupling (methods run: r²SCAN, r²SCAN+SOC) used 27 vCPU-minutes.", "A calculation may also rest on runs that weren't added for it."]}}